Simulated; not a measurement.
{"formula": "Rb2MoO4", "space_group": "Pnma", "property": "electronic permittivity and Born charges", "method": {"name": "HSE06 perturbation theory, with the ions held, on the structure from r²SCAN", "program": "dft", "known_error": "In our tests of HSE06 on 19 crystals without moments, the electronic permittivity was typically 2% from the measured one, and at worst 35% too low."}, "notes": ["The indices and the reflectance, at normal incidence, hold well below the gap and above the vibrations, and the polarisability is by Clausius and Mossotti's relation. A single permittivity is a mean over directions, and the single index and the reflectance follow from the mean electronic permittivity. The principal indices are listed lowest first, and the birefringence is their spread.", "Tensors have x along a and y in the plane of a and b, and a Born tensor is that of the atom at its site's listed position, with a row for each direction of the field. An element's sites are numbered in the structure's order.", "The remaining notes are on the crystal's structure and ground state.", "A real form can lie above another if it is made at high pressure or temperature. DFT can also misrank two forms, as r²SCAN puts rutile above anatase, and hcp Co above bcc.", "In a wide-gap oxide of Ti, V, Nb, Ta, Mo or W, the gap in r²SCAN is typically 0 to 15% below the measured edge of absorption, by our tests."], "caution": "Some of these results are doubtful; see the notes after them.", "structure": {"cell": {"a": 8.115, "b": 6.341, "c": 11.11}, "sites": [["Rb", "4c", 0.0006, 0.25, 0.2078], ["Rb", "4c", 0.3364, 0.25, 0.925], ["Mo", "4c", 0.282, 0.25, 0.5806], ["O", "4c", 0.1892, 0.25, 0.4357], ["O", "4c", 0.4985, 0.25, 0.5678], ["O", "8d", 0.2154, 0.0222, 0.6586]], "relaxed_in": "r²SCAN", "starting_structure": "a calculated one from the Materials Project"}, "values": {"electronic_permittivity": 2.55, "refractive_index": 1.6, "principal_refractive_indices": [1.584, 1.599, 1.607], "birefringence": 0.023, "reflectance_below_the_gap": 0.053, "electronic_polarisability_Å3_per_formula_unit": 11.6, "electronic_permittivity_tensor": [[2.58, 0, 0], [0, 2.56, 0], [0, 0, 2.51]], "born_charges_e": [{"site": "Rb1", "mean": 1.33, "tensor": [[1.25, 0, 0.01], [0, 1.33, 0], [-0.08, 0, 1.42]]}, {"site": "Rb2", "mean": 1.26, "tensor": [[1.44, 0, -0.03], [0, 1.22, 0], [0.03, 0, 1.11]]}, {"site": "Mo", "mean": 3.42, "tensor": [[3.53, 0, -0.11], [0, 3.48, 0], [-0.03, 0, 3.25]]}, {"site": "O1", "mean": -1.5, "tensor": [[-1.25, 0, -0.74], [0, -0.89, 0], [-0.67, 0, -2.37]]}, {"site": "O2", "mean": -1.48, "tensor": [[-2.88, 0, 0.22], [0, -0.76, 0], [0.17, 0, -0.81]]}, {"site": "O3", "mean": -1.51, "tensor": [[-1.04, -0.45, 0.35], [-0.49, -2.19, 0.79], [0.25, 0.77, -1.3]]}]}, "ground_state": {"method": "r²SCAN", "program": "dft", "energy_above_hull_meV_per_atom": 7, "magnetic_order": "none"}, "notes_on_the_results": {"notes": ["The structure's stability wasn't tested in HSE06. In r²SCAN a vibration at Γ is imaginary, at 27i cm⁻¹.", "The remaining notes are on the crystal's structure and ground state.", "The crystal lies 7 meV per atom above another structure of this formula, a measured one (COD 2107023) in space group C2/m."]}, "run_times": {"this_property": ["HSE06 single point (28 atoms, 8 k-points): 29 s on 16 vCPUs (Intel Xeon).", "HSE06 DFPT permittivity and Born charges with their ground state (28 atoms, 8 k-points, further k-points of its own for the field's response): 97 s on 32 vCPUs (Intel Xeon).", "Together these used 59 vCPU-minutes."]}}